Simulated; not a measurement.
{"formula": "Bi2O3", "space_group": "P2_1/c", "property": "point defect", "of": {"defect": "N on O's site", "site": ["O", "4e", 0.2217, 0.0466, 0.3434]}, "method": {"name": "HSE06 supercell at one k-point, with the atoms held where r²SCAN left them after a search in PBEsol, and corrected for its size", "program": "VASP 6.6.1, with our DFT code for the band gap and the permittivities, and pydefect 0.10.1 for the correction"}, "notes": ["In such a compound of Bi, HSE06's gap may be too wide as well as too narrow, and the levels' depths err with it.", "The remaining notes are on the crystal's structure and ground state.", "With spin–orbit coupling a gap in r²SCAN is usually too narrow, so it needn't be nearer the real one than the gap without."], "caution": "Some of these results are doubtful; see the notes after them.", "values": {"host_band_gap_eV": 3.34, "stable_charges": [3, -1], "further_charges_may_be_stable": true, "transition_levels": [{"charges": "+3/-1", "above_valence_band_eV": 1.16, "below_conduction_band_eV": 2.18}]}, "structure": {"cell": {"a": 9.309, "b": 7.342, "c": 10.114, "beta": 102.54}, "sites": [["Bi", "4e", 0.073, 0.1275, 0.1643], ["Bi", "4e", 0.2103, 0.5943, 0.0732], ["Bi", "4e", 0.2909, 0.1152, 0.9335], ["Bi", "4e", 0.4149, 0.5958, 0.8189], ["O", "4e", 0.0712, 0.1324, 0.825], ["O", "4e", 0.2163, 0.5614, 0.5748], ["O", "4e", 0.2217, 0.0466, 0.3434], ["O", "4e", 0.2683, 0.1966, 0.6136], ["O", "4e", 0.3068, 0.6419, 0.2838], ["O", "4e", 0.4187, 0.6481, 0.0304]], "relaxed_in": "r²SCAN", "starting_structure": "a calculated one from the Materials Project"}, "ground_state": {"method": "r²SCAN", "program": "our DFT code", "energy_above_hull_meV_per_atom": 10, "magnetic_order": "none"}, "notes_on_the_results": {"notes": ["Charges from +3 to −1 were calculated, in a supercell of 80 atoms whose images lie 11.9 Å apart. There, at one mean-value k-point, away from Γ, VASP relaxed 21 defect structures with PBEsol, and then, with r²SCAN, the best at each charge that the defect held. A relaxation stops, often at its first step in the second functional, once it is predicted to gain under 4 meV more in the first or 8 meV in the second, and that gain is counted. One that runs out of steps may have up to 50 meV left. The size correction (after Kumagai and Oba) uses a static permittivity of 22 to 86 by axis. Of three sites it is on the one that is lowest at a charge of −1, by 0.19 and 0.20 eV in PBEsol. Its other charges were started only there, and on another site its levels may differ. Of the six sites that O has, only three were calculated.", "VASP then ran HSE06 on six of the defect's structures and on the perfect cell, with the atoms held. Those are the states that were stable in r²SCAN or might become so, and the hybrid hasn't tested any other charge. The valence-band top is the perfect cell's highest level, moved by r²SCAN's step from its k-point to the true top, and the gap of 3.3 eV is HSE06's by our DFT code. These values leave out spin–orbit coupling, which narrows the ground state's gap by 0.24 eV.", "As the Fermi level rises through the gap, the defect's charge goes from +3 to −1. (+3/−1) lies 1.16 eV above the valence-band top and 2.18 eV below the conduction-band bottom. It takes more than one electron at once (negative U), and there the charge +2 lies 0.21 eV higher, +1 lies 0.16 eV higher and 0 lies 0.56 eV higher.", "Counting from the valence-band top, the study from r²SCAN's energies, in the same gap, has (+3/−1) at 1.07 eV.", "At a charge of −1, it has 4 Bi at 2.14 to 2.47 Å, where O had 3 Bi at 2.11 to 2.57 Å. At a charge of +3, with two unpaired electrons and 84% of the atoms' spin on one N and one O, it has 1 O at 1.26 Å, where O had 3 Bi at 2.11 to 2.57 Å (of which 3 Bi are now 2.58 to 2.78 Å away), and lies 0.5 Å off the site, and one O atom has moved 1.2 Å towards the defect's site.", "At a charge of +3, HSE06 leaves a force of 1.3 eV/Å, net of any in the perfect cell, on an atom, so that state might gain up to some tenths of an eV by relaxing.", "No charge more positive than +3 was calculated, though it may reach one, so a level may be missing. Each charge's spin was chosen at a k-point that splits degenerate levels, and in PBEsol unless another came close there, so a higher one may be the true one. Only the nearest neighbours are listed, so longer bonds may be left out.", "The remaining notes are on the crystal's structure and ground state.", "The crystal lies 10 meV per atom above another structure of this formula, a measured one (COD 1526458) in space group P2_1/c too but with its atoms arranged differently.", "The ground state's band edges weren't searched for again with spin–orbit coupling, so its gap with that may be too wide.", "Without spin–orbit coupling, a wide gap in r²SCAN of an oxide of Bi is typically within about 10% of the measured edge of absorption."], "on_the_method": {"known_error": "Only two deep acceptors' levels were checked, which were 0.06 and 0.13 eV deeper than measured."}}, "run_times": {"this_property": ["Our DFT code, r²SCAN single point, 2 runs (40 atoms): 8 s (18 k-points) and 15 s (60 k-points) on 16 vCPUs (AMD EPYC).", "Our DFT code, HSE06 single point with band energies (40 atoms, 18 k-points, bands at 3 k-points): 5.5 min on 32 vCPUs (AMD EPYC).", "Our DFT code, r²SCAN single point with band energies (40 atoms, 36 k-points, bands at 4 k-points): 13 s on 16 vCPUs (AMD EPYC).", "Our DFT code, r²SCAN DFPT Γ-point phonons, permittivity and Born charges with their ground state (40 atoms, 24 k-points, further k-points of its own for the field's response): 4.1 min on 16 vCPUs (AMD EPYC).", "Our DFT code, r²SCAN DFPT Γ-point phonons with their ground state (40 atoms, 90 k-points): 15 min on 16 vCPUs (AMD EPYC).", "pydefect, finite-size charge corrections, 34 runs: 2 to 3 s each on 4 vCPUs (AMD EPYC), summing to 82 s.", "Its runs, timed or not, include those on the perfect crystal, and the semilocal search for the defect's structures."]}}